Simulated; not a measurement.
{"formula": "C12H18Cu4I4N4", "space_group": "P-1", "property": "spin–orbit splittings at the band edges", "method": {"name": "r²SCAN with spin–orbit coupling", "program": "dft", "known_error": "In our tests on 11 semiconductors with no atom heavier than tellurium, r²SCAN's split-off energies were typically 5% under the measured ones (in Carrier and Wei, arXiv:cond-mat/0403409), while its gaps are usually too narrow, and its spin splittings have had only one test against measurement (Sakano et al., arXiv:1205.3005)."}, "notes": ["The bands, and so the gap, were made self-consistent with spin–orbit coupling, with no atom moved.", "The crystal has an inversion, which with time reversal keeps every level twofold, so no band's spins are split.", "Coordinates of k are in the reciprocal axes of the conventional cell.", "The remaining notes are on the crystal's structure and ground state.", "r²SCAN binds monovalent Cu in halides too weakly against divalent Cu and the metal, by 0.3 to 0.5 eV for each Cu atom in our tests against measurement. So it makes the real CuCl, CuBr and CuI unstable, and halides with less Cu too stable.", "r²SCAN+rVV10 puts Cu's and Ag's filled d levels too high, so such a compound's gap is typically 0.6 to 1.1 eV too narrow, and can close."], "structure": {"cell": {"a": 4.169, "b": 10.231, "c": 12.201, "alpha": 108.78, "beta": 95.01, "gamma": 93.72}, "sites": [["N", "2i", 0.0584, 0.2316, 0.2132], ["N", "2i", 0.331, 0.095, 0.2851], ["H", "2i", 0.1305, 0.8987, 0.1619], ["H", "2i", 0.2123, 0.9303, 0.9298], ["H", "2i", 0.1695, 0.9573, 0.4275], ["H", "2i", 0.2385, 0.8754, 0.6076], ["H", "2i", 0.3145, 0.128, 0.5165], ["H", "2i", 0.2941, 0.64, 0.6132], ["H", "2i", 0.3467, 0.4426, 0.3867], ["H", "2i", 0.3706, 0.0492, 0.6917], ["H", "2i", 0.4128, 0.3409, 0.4786], ["Cu", "2i", 0.0223, 0.6111, 0.8442], ["Cu", "2i", 0.4961, 0.4516, 0.8468], ["C", "2i", 0.0342, 0.9043, 0.8546], ["C", "2i", 0.1331, 0.01, 0.1891], ["C", "2i", 0.2796, 0.2282, 0.2978], ["C", "2i", 0.3883, 0.0288, 0.4627], ["C", "2i", 0.4458, 0.3491, 0.3929], ["C", "2i", 0.4507, 0.9515, 0.6387], ["I", "2i", 0.0593, 0.6439, 0.2898], ["I", "2i", 0.4654, 0.3049, -0.0027]], "relaxed_in": "r²SCAN+rVV10", "starting_structure": "a measured one from the Crystallography Open Database"}, "values": {"r²SCAN_gap_without_the_coupling_eV": 2.86, "r²SCAN_gap_with_the_coupling_eV": 2.8, "valence_top_at": "zone-boundary point k = (0, 0, 0.5)", "conduction_bottom_at": "Γ", "valence_spin_splitting_meV": 0, "valence_spin_splitting_coefficient_α_eV_Å": 0, "conduction_spin_splitting_meV": 0, "conduction_spin_splitting_coefficient_α_eV_Å": 0}, "ground_state": {"method": "r²SCAN+rVV10", "program": "dft", "energy_above_hull_meV_per_atom": 170, "magnetic_order": "none"}, "notes_on_the_results": {"notes": ["Without the coupling, neither edge is a threefold level that lies clear of the other bands, so no split-off energy is given."]}, "run_times": {"this_property": ["r²SCAN single point, 2 runs (42 atoms): 10 s (20 k-points) and 20 s (96 k-points) on 16 vCPUs (AMD EPYC).", "r²SCAN single point with band energies, 2 runs (42 atoms, 20 k-points): 13 s (bands at 29 k-points) and 20 s (bands at 107 k-points) on 16 vCPUs (AMD EPYC).", "r²SCAN+SOC single point with band energies (42 atoms, 20 k-points, with a search for the band edges over many further k-points): 36 s on 16 vCPUs (AMD EPYC).", "Together these used 26 vCPU-minutes."]}}